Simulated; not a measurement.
{"step": "MoF2* → MoF* + F*", "face": "Mo₃Si(110)", "about": "Part of a network of reactions for the thermal atomic layer deposition of Mo3Si on itself. The slab was cut from the crystal at rev-vdW-DF2's lattice (a = 4.891 Å), and is 6.7 Å thick, with its lowest 44% of atoms held and Si outermost. In rev-vdW-DF2 it had the lowest surface energy of 15 endings of 5 low-index faces that aren't polar, each in its smallest cell, at chemical potentials midway between those of the film's equilibria with its two neighbouring solids. In rev-vdW-DF2's tests of this slab with Cl, CO and an adatom, a finer k-mesh than the energies' moved an energy of adsorption by up to 0.008 eV (0.5%), a wider cell (where the site was the same) by 0.005 eV (0.3%), and more held layers by 0.05 eV (3.1%), where the percentages are of those energies' mean size.", "method": "Plane-wave PAW DFT in our DFT code. rev-vdW-DF2 made the structures and vibrations, from starts that learned potentials proposed, and r²SCAN+rVV10, optB88-vdW and RPBE are single points on those structures. optB88-vdW is close kin to rev-vdW-DF2, so their agreement shows little, and RPBE has no dispersion, so it binds large fragments too weakly. A star marks what is adsorbed. Each fragment is alone in its cell on a clean face, where a film that grows is crowded and rough. Energies are electronic, with no zero-point energy unless they say so. The slab is Mo48Si24, with its lowest 32 atoms held, in a cell of 1.35 nm² by 22.5 Å, with a dipole correction. Its k-mesh is 2×2 shifted for structures and 3×3 shifted for energies, which are extrapolated from a Gaussian smearing of 0.2 eV. Each energy had a search for lower electronic states. rev-vdW-DF2's also tested for a magnet, and the other methods have spin only where it found one. Wavenumbers are with the slab held still, so by the reduced mass the stretch of a bond to one of its atoms is too low, by up to about half where that atom is much the lighter. Reactants and products are each at their lowest found, and apart, from runs that aren't among those timed here. Atoms count as bonded within 1.22 times the sum of their covalent radii plus 0.1 Å, and hollows of different stacking aren't told apart.", "search": "The learned potential PET-MAD began 18 scans and 40 guesses with the bonds half made, and refined the lowest, which it also tried at 24 other places. Another learned potential climbed from 32 copies of the lowest tops. DFT tried 2 of the lowest paths, and a lower one may exist. Moves between sites and conformers are taken to be faster than the step. One calculator jumped between all these structures, which is the likely cause of any warning on its trajectory's energy.", "known_errors": ["Against 15 barriers of small molecules on Ru, Rh, Ir and NiAl, derived from measurements (three are those of functionals that match molecular beams, one of them RPBE), the mean absolute error was 0.41 eV (46% of the mean size) in rev-vdW-DF2, 0.50 (55%) in r²SCAN+rVV10, 0.35 (39%) in optB88-vdW and 0.16 (18%) in RPBE. On average rev-vdW-DF2 put the 7 from the gas 0.56 eV (77%) too low, the 5 splittings on the surface 0.29 eV (31%) too low and the 3 recombinations 0.28 eV (22%) too high. In rev-vdW-DF2, 29 differences between them of over 0.2 eV (0.87 on average) were 58% off, and 86% had the right sign. So rev-vdW-DF2 missed our pass mark (0.2 eV and 25%, with differences under 50% off and 85% right in sign). RPBE met it. Trends between faces are barely tested. No measured case had a halogen, a precursor or a large ligand, or was on Mo or a silicide.", "In all 26 whole reactions that were checked against tabulated enthalpies (of metal halides, carbonyls and RuO₄), all four methods put the way from the gaseous precursor to the film too far uphill, by a mean 1.6 to 1.9 eV a molecule (47% to 57% of the mean size). Their spread doesn't show this error, and how it's shared among the steps is unknown.", "A random 162 steps were searched again on PET-MAD alone, about three times as hard and from another seed. In rev-vdW-DF2 its top was over 0.1 eV lower (about 14% of a typical barrier) in 24, and that much higher in 11. Only 10 of the lower ones were converged saddles that lead to the products, and those were at most 0.5 eV lower.", "As a test of the program alone, VASP made r²SCAN+rVV10 single points on the same structures for 1099 steps of smaller fragments without spin. Its barriers differed from our DFT code's by a mean 0.004 eV (0.6% of their mean size), and by at most 0.03."], "outcome": "The top is a saddle that was converged on DFT's forces, with a negative curvature along its mode. DFT relaxations from its two sides gave the structures before and after it. Those could stop at 0.05 eV/Å, so either may be a shelf and no true minimum.", "top_above_the_reactants_eV": {"rev-vdW-DF2": 0.07, "r²SCAN+rVV10": 0.09, "optB88-vdW": 0.08, "RPBE": 0.09, "range": "0.02 eV, of values near zero (0.02 eV without RPBE)"}, "reaction_energy_eV": {"rev-vdW-DF2": -0.5, "r²SCAN+rVV10": -0.52, "optB88-vdW": -0.49, "RPBE": -0.54, "range": "0.05 eV, 10% of their mean size (0.03 eV without RPBE)", "signs": "agree"}, "rates": {"about": "By transition-state theory, at kT/h over the highest in free energy of the top and the two sides, with no tunnelling, diffusion or count of equivalent paths. Where two fragments meet, a constant is per site, and is to be multiplied by both coverages. The adsorbate's atoms vibrate harmonically on a rigid slab, with imaginary modes and those under 50 cm⁻¹ raised to that, which understates the entropy of what is loosely bound.", "°C": [200, 300, 400], "forward": {"rev-vdW-DF2_zero_point_change_to_the_top_eV": -0.01, "rev-vdW-DF2_prefactor_over_the_top_at_300_°C_per_s": "2.2e+12", "log10_rate_constant_per_s": {"rev-vdW-DF2": [11.7, 11.8, 11.9], "r²SCAN+rVV10": [11.5, 11.6, 11.7], "optB88-vdW": [11.6, 11.8, 11.9], "RPBE": [11.5, 11.6, 11.8], "range": [0.2, 0.2, 0.2], "range_without_RPBE": [0.2, 0.2, 0.2]}}, "backward": {"rev-vdW-DF2_zero_point_change_to_the_top_eV": -0.01, "rev-vdW-DF2_prefactor_over_the_top_at_300_°C_per_s": "2.2e+12", "log10_rate_constant_per_s": {"rev-vdW-DF2": [6.4, 7.5, 8.2], "r²SCAN+rVV10": [6.0, 7.1, 7.9], "optB88-vdW": [6.4, 7.5, 8.2], "RPBE": [5.8, 6.9, 7.7], "range": [0.6, 0.6, 0.5], "range_without_RPBE": [0.4, 0.4, 0.3]}}}, "in_rev-vdW-DF2": {"apart": {"MoF2*": "Mo to 3 Mo and 3 Si", "MoF*": "Mo to 3 Mo and 3 Si", "F*": "F to 1 Si"}, "along_the_path": {"before": {"eV_against_the_top_on_the_structures_mesh": -0.07, "parting_Mo1–F3_Å": 1.9, "bonded": "Mo to 3 Mo and 3 Si"}, "top": {"eV_against_the_top_on_the_structures_mesh": 0.0, "parting_Mo1–F3_Å": 1.99, "bonded": "Mo to 3 Mo and 3 Si"}, "after": {"eV_against_the_top_on_the_structures_mesh": -0.42, "parting_Mo1–F3_Å": 3.01, "bonded": "Mo to 3 Mo and 3 Si; F to 1 Si"}}, "at_the_top": {"bonds_to_the_slab_Å": {"Mo1–Mo(s)": [2.47, 2.93, 2.97], "Mo1–Si(s)": [2.52, 2.86, 2.87]}, "own_bonds_Å": {"Mo1–F2": 1.9, "Mo1–F3": 1.99}, "bader_charge_e": -0.23, "bader_charges_e": {"Mo1": 1.07, "F2": -0.62, "F3": -0.68}, "work_function_eV": {"clean": 4.7, "with_it": 5.26}, "d_band_centre_of_the_bonded_atoms_when_clean_eV": -0.36, "largest_move_of_a_slab_atom_Å": 0.09, "wavenumbers_cm-1": "104i 73 79 108 119 171 192 469 589", "structure_Å": "Mo1 0.00 0.00 1.04; F2 0.95 -0.48 2.61; F3 -1.50 0.85 2.03; Mo(s) -0.69 1.23 -1.57; Mo(s) 1.35 -0.21 -1.56; Mo(s) -1.09 -1.52 -0.57; Si(s) 1.33 1.90 0.07; Si(s) -2.66 0.45 0.05; Si(s) 1.28 -2.35 0.05"}}, "run_times": ["a search for a fragment's poses with the learned potential PET-MAD (75 atoms): 511 s on 16 vCPUs (AMD EPYC).", "a search for a step's saddles with the learned potential PET-MAD (75 atoms): 1,418 s on 16 vCPUs (AMD EPYC).", "rev-vdW-DF2 search for a saddle and its ends in our DFT code, with the learned potential PET-MAD choosing the steps, 2 runs (75 atoms): 333 to 846 s each on 16 vCPUs (AMD EPYC).", "rev-vdW-DF2 relaxation of a slab in our DFT code (72 atoms): 31 s on 16 vCPUs (AMD EPYC).", "rev-vdW-DF2 single point on a slab in our DFT code, with a search for lower electronic states, 3 runs (72 to 75 atoms): 19 to 427 s each on 16 vCPUs (AMD EPYC).", "r²SCAN+rVV10 single point on a slab in our DFT code, with a search for lower electronic states, 2 runs (72 to 75 atoms): 95 to 209 s each on 16 vCPUs (AMD EPYC).", "optB88-vdW single point on a slab in our DFT code, with a search for lower electronic states, 2 runs (72 to 75 atoms): 30 to 66 s each on 16 vCPUs (AMD EPYC).", "RPBE single point on a slab in our DFT code, with a search for lower electronic states, 2 runs (72 to 75 atoms): 39 to 71 s each on 16 vCPUs (AMD EPYC).", "searches for saddles and their ends with a learned potential, and not DFT (75 atoms): 7 s on one shared H100.", "rev-vdW-DF2 force constants of an adsorbate by finite differences in our DFT code (75 atoms): 377 s on 16 vCPUs (AMD EPYC)."]}